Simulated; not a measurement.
{"formula": "Zn2V3O8", "space_group": "P1", "property": "lattice thermal conductivity", "of": {"temperature_K": 600}, "method": {"name": "the phonons' Boltzmann equation with three-phonon, four-phonon and isotope scattering but none by spins, and wave-like tunnelling between branches, on forces from r²SCAN+U", "program": "The DFT code, phono3py 4.13 and FourPhonon 1.3, with our own scripts for the force constants", "known_error": "In our test of r²SCAN near 300 K on 7 crystals with such strongly damped phonons, it was typically a factor of 1.4 from the measured value, and mostly too low. None of those was a metal or a magnet, or held hydrogen."}, "notes": ["The crystal is taken as perfectly ordered, and any mixing of its elements on one kind of site, as in a solid solution, would usually lower the conductivity, and greatly if their masses differ widely.", "The conductivity is a mean over directions, for the perfect lattice as it is at 0 K, whether or not that survives to this temperature.", "The force constants were fitted to the forces in 142 randomly displaced supercells, with Born charges found by perturbation theory with PBEsol+U, on the crystal as relaxed in that, with a U of 2.4 eV on V.", "The forces are those of the ferrimagnetic state that was calculated, at 0 K. Heat that the spins carry is left out, and so is their scattering of phonons. That scattering would lower the lattice's part, above all where the spins are disordered. In our test at 300 K, MnF₂, MnO and MnTe, and NiO and Fe₂O₃ with a U, came out at 0.7 to 1.4 times their measured conductivities, but Cr₂O₃ at 3.4 times.", "The strongest bonds set the cubic forces' share, which says little of a loosely held atom.", "The carriers' medians are weighted by the heat that each mode carries, and that of the free path needn't be the product of the other two. These medians follow whichever modes still carry the heat, so more scattering can raise them.", "Branches are counted from the lowest at each wavevector.", "The phonons' mesh has 729 wavevectors, and a listed mode's share of the heat is that of all its equivalent wavevectors together. The modes nearest Γ also stand for the longer waves that the mesh misses, so their shares, and those of the lowest frequencies, depend on the mesh.", "Tunnelling between branches is in the conductivity, and is left out of the shares of the heat and of the medians.", "The grains' walls are taken to scatter every phonon. The values by axis within one grain have the bulk crystal's tunnelling.", "An element's sites are numbered in the order in which the structure lists them.", "The heat capacity and the diffusivity too are the vibrations' alone.", "Wavevectors q are in the reciprocal axes of the conventional cell.", "The remaining notes are on the crystal's structure and ground state.", "r²SCAN+U can choose the wrong magnetic order, or give one to a crystal that really has none.", "A U can give moments to a compound with one d electron that really has none, as it does the metal SrVO₃, and VO₂, whose ions really pair.", "With a U, an order of the d orbitals can distort a crystal far more than it really does."], "caution": "Some of these results are doubtful; see the notes after them.", "values": {"conductivity_W_per_m_K": 4.0, "conductivity_by_axis_W_per_m_K": {"a": 4.3, "b": 3.7, "c": 4.5}, "principal_conductivities_W_per_m_K": [3.1, 4.3, 4.6], "isotopically_pure_conductivity_W_per_m_K": 4.0, "conductivity_in_100_nm_grains_W_per_m_K": 2.9, "conductivity_by_axis_within_one_100_nm_grain_W_per_m_K": {"a": 3.4, "b": 2.5, "c": 3.4}, "frequency_below_which_heat_is_carried_in_100_nm_grains_cm-1": {"50%": 64, "90%": 186}, "percent_of_heat_by_the_lowest_three_branches_in_100_nm_grains": 84, "lattice_thermal_diffusivity_mm2_per_s": 1.1, "isochoric_heat_capacity_MJ_per_m3_K": 3.51, "heat_carriers": {"median_free_path_nm": 33, "median_speed_km_per_s": 3.6, "median_lifetime_ps": 9.4, "percent_of_heat_capacity_that_carries_half_the_heat": 0.32}, "frequency_below_which_heat_is_carried_cm-1": {"50%": 54, "90%": 126}, "percent_of_heat_by_frequency_cm-1": {"0 to 25": 13, "25 to 50": 32, "50 to 75": 28, "75 to 100": 13, "100 to 125": 4, "125 to 150": 2, "150 to 175": 1, "175 to 200": 1, "200 to 225": 1, "225 to 250": 1, "over 250": 4}, "percent_of_heat_by_branch": {"1": 35, "2": 34, "3": 20, "4": 1, "5": 1, "6": 1, "7 to 39": 8}, "modes_that_carry_the_most_heat": [{"branch": 1, "at": "q = (0, 0, 1/9)", "equivalent_wavevectors": 2, "frequency_cm-1": 24, "speed_km_per_s": 3.8, "lifetime_ps": 59, "percent_of_heat": 3.7}, {"branch": 1, "at": "q = (0, 1/9, 1/9)", "equivalent_wavevectors": 2, "frequency_cm-1": 24, "speed_km_per_s": 3.8, "lifetime_ps": 45, "percent_of_heat": 2.9}, {"branch": 3, "at": "q = (0, 1/9, 1/9)", "equivalent_wavevectors": 2, "frequency_cm-1": 50, "speed_km_per_s": 6.9, "lifetime_ps": 13, "percent_of_heat": 2.7}, {"branch": 1, "at": "q = (1/9, 0, 0)", "equivalent_wavevectors": 2, "frequency_cm-1": 22, "speed_km_per_s": 3.3, "lifetime_ps": 51, "percent_of_heat": 2.7}, {"branch": 3, "at": "q = (1/9, 0, 0)", "equivalent_wavevectors": 2, "frequency_cm-1": 57, "speed_km_per_s": 7.0, "lifetime_ps": 10.0, "percent_of_heat": 2.4}, {"branch": 3, "at": "q = (0, 1/9, 0)", "equivalent_wavevectors": 2, "frequency_cm-1": 50, "speed_km_per_s": 6.3, "lifetime_ps": 14, "percent_of_heat": 2.4}, {"branch": 3, "at": "q = (0, 0, 1/9)", "equivalent_wavevectors": 2, "frequency_cm-1": 50, "speed_km_per_s": 6.9, "lifetime_ps": 12, "percent_of_heat": 2.4}, {"branch": 2, "at": "q = (0, 1/9, 1/9)", "equivalent_wavevectors": 2, "frequency_cm-1": 28, "speed_km_per_s": 4.2, "lifetime_ps": 29, "percent_of_heat": 2.2}], "heat_capacity_weighted_anharmonic_linewidth_percent_of_frequency": 6.6, "cubic_forces_at_classical_thermal_displacements_percent_of_harmonic": 23, "four_phonon_percent_of_heat_carrying_phonons_scattering": 14, "tunnelling_percent_of_conductivity": 19}, "structure": {"cell": {"a": 4.987, "b": 5.876, "c": 5.894, "alpha": 60.18, "beta": 89.2, "gamma": 72.54}, "sites": [["Zn", "1a", 0, 0, 0], ["Zn", "1a", 0.2793, 0.2439, 0.3809], ["V", "1a", 0.1148, 0.644, 0.677], ["V", "1a", 0.6235, 0.6022, 0.9562], ["V", "1a", 0.6321, 0.6177, 0.4164], ["O", "1a", 0.392, 0.4197, 0.5555], ["O", "1a", 0.3928, 0.8435, 0.5782], ["O", "1a", 0.3993, 0.4041, 0.0271], ["O", "1a", 0.42, 0.8452, 0.0694], ["O", "1a", 0.8636, 0.4021, 0.2879], ["O", "1a", 0.8798, 0.8292, 0.3446], ["O", "1a", 0.8825, 0.4028, 0.7869], ["O", "1a", 0.8982, 0.8279, 0.8132]], "relaxed_in": "r²SCAN+U (U = 1 eV on V)", "starting_structure": "a calculated one from the Alexandria database"}, "ground_state": {"method": "r²SCAN+U", "program": "dft", "energy_above_hull_meV_per_atom": 30, "magnetic_order": "ferrimagnetic"}, "notes_on_the_results": {"notes": ["The direction of the lowest principal value lies 5° from the normal to a and c.", "The conductivity would be 14% higher without four-phonon scattering, and unchanged in the relaxation-time approximation.", "Our own correction for the longest sound waves, which phono3py's mesh samples poorly, gives 15% of the conductivity.", "Tunnelling isn't calculated again for the mean values without four-phonon scattering, with one isotope of each element and in grains, but is held at 0.78 W/(m K).", "By the fitted force constants, the lowest optical mode at Γ is 108 cm⁻¹, with 55% of its kinetic energy on Zn (28% on Zn1 and 27% on Zn2) and 38% on V (25% on V3 and 11% on V1); and the lowest mode of the waves that double the cell, at q = (0, 1/2, 0), is 45 cm⁻¹, moving the atoms mostly along a, with 44% of its kinetic energy on V (16% on V1 and 14% on V3), 29% on Zn (16% on Zn2 and 13% on Zn1) and 27% on O.", "At 600 K its phonons are strongly damped. Heat then also shifts their frequencies, which is left out, and can change the value by a third or more.", "A separate calculation of its harmonic spectrum, by frozen waves, found no imaginary mode at its own wavevectors.", "The remaining notes are on the crystal's structure and ground state.", "The crystal's relaxation began in space group C2/m with 13 atoms in the primitive cell, and didn't keep that symmetry.", "Against the structure on which the magnetic orders were first compared, the lowest one's relaxation strains the crystal by up to 1.6% and shifts atoms by up to 0.14 Å."]}, "run_times": {"this_property": ["Drawing of randomly displaced supercells: 4 s on 4 vCPUs (Intel Xeon).", "r²SCAN+U single point, 146 runs (spin-polarised): from 50 s (78 atoms, 2×2×2 k-mesh) to 7.4 min (130 atoms, 8 k-points) on 16 vCPUs, summing to 5.1 h.", "PBEsol+U single point, 2 runs (26 atoms, 32 k-points, spin-polarised): 27 to 31 s each on 4 vCPUs (AMD EPYC).", "PBEsol+U single point, 2 runs (spin-polarised): 16 s (13 atoms, 288 k-points) and 59 s (26 atoms, 160 k-points) on 16 vCPUs (AMD EPYC).", "PBEsol+U search for the lowest filling of the orbitals (26 atoms, 12 k-points, spin-polarised, light settings): 4.3 min on 4 vCPUs (AMD EPYC).", "PBEsol+U relaxation, 2 runs (26 atoms, spin-polarised): 35 s (32 k-points, 8 steps) and 38 s (80 k-points, 2 steps) on 16 vCPUs (AMD EPYC).", "PBEsol+U single point with band energies, 3 runs (13 atoms, 288 k-points, spin-polarised): from 25 s (bands at 15 k-points) to 39 s (bands at 248 k-points) on 16 vCPUs (AMD EPYC), summing to 90 s.", "PBEsol+U DFPT permittivity and Born charges with their ground state (13 atoms, 180 k-points, 360-point k-mesh for the field's response in a reduced basis, 10×10×10 k-mesh for the sum of the electric susceptibility, spin-polarised): 6.5 min on 16 vCPUs (AMD EPYC).", "phono3py and FourPhonon, phonon Boltzmann transport with three-phonon scattering and randomly sampled four-phonon processes, after a fit of force constants to given forces (13 atoms, 729 three-phonon q-points): 19 min on 16 vCPUs (AMD EPYC).", "Together these used 89 vCPU-hours."]}}